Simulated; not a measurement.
{"formula": "FeTi2(PO4)3", "space_group": "R-3c", "property": "band gap", "method": {"name": "HSE06, without phonons or spin–orbit coupling", "program": "dft", "known_error": "In our tests on 44 magnetic insulators of 3d metals, HSE06 missed the measured gap, mostly an edge of absorption, by 0.7 eV on average, and was usually too wide."}, "notes": ["Those differ slightly, which adds to the error of any difference between the runs, and can by itself fail a check.", "The least direct gap is taken within one spin.", "HSE06's band edges were sought on its k-mesh, at points where the ground state's bands lie at or near their edges, and where its own levels pointed to a narrower gap. So a place that symmetry doesn't fix is usually taken from those bands, and is only rough.", "HSE06 can hold up moments and open a false gap in a compound that is really a metal, as many with one d electron or a mixed valence are.", "Coordinates of k are in the reciprocal axes of the conventional cell.", "The remaining notes are on the crystal's structure and ground state.", "r²SCAN+U can choose the wrong magnetic order, or give one to a crystal that really has none."], "caution": "The crystal's structure or ground state is in some doubt; see the notes after the results.", "values": {"band_gap_eV": 0.48, "gap_type": "indirect", "valence_top_at": "Γ", "conduction_bottom_at": "zone-boundary point k = (0, 0, 1.5)", "least_direct_gap_eV": 0.51, "least_direct_gap_at": "near k = (0, 0, 1.07)", "sizes_of_the_largest_moments_within_atomic_spheres_μB": {"Fe": 3.59, "Ti": 0.36}}, "structure": {"cell": {"a": 8.633, "c": 20.573}, "sites": [["Fe", "6b", 0, 0, 0], ["Ti", "12c", 0, 0, 0.1433], ["P", "18e", 0.2938, 0, 0.25], ["O", "36f", 0.0071, 0.1965, 0.3107], ["O", "36f", 0.0184, 0.1852, 0.9241]], "relaxed_in": "r²SCAN+U (U = 2.5 eV on Fe and 1.4 eV on Ti)", "starting_structure": "a calculated one from the Materials Project"}, "ground_state": {"method": "r²SCAN+U", "program": "dft", "energy_above_hull_meV_per_atom": 12, "band_gap_eV": 0.27, "magnetic_order": "ferromagnetic", "kind_of_order_is_decided_in_this_method": false}, "notes_on_the_results": {"notes": ["Both edges belong to the majority spin.", "The remaining notes are on the crystal's structure and ground state.", "The magnetic order is undecided, since the lowest states are too close to rank with confidence."]}, "run_times": {"this_property": ["HSE06 single point with band energies, 2 runs (36 atoms, 16 k-points, spin-polarised): 89 s (bands at 4 k-points) and 5.1 min (bands at 11 k-points) on 16 vCPUs.", "PBEsol+U single point, 2 runs (36 atoms, 9 k-points, spin-polarised): 16 to 64 s each on 4 vCPUs (AMD EPYC).", "PBEsol+U search for the lowest filling of the orbitals (36 atoms, 9 k-points, spin-polarised, light settings): 8.6 min on 4 vCPUs (AMD EPYC 9R45).", "HSE06 single point with band energies (36 atoms, 16 k-points, bands at 4 k-points, spin-polarised): 92 min on 16 vCPUs (AMD EPYC).", "Together these used 27 vCPU-hours."]}}